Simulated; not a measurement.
{"series": "Atoms on a site of Ga, beside a vacancy on a site of S, in monolayer GaS", "what_changes": "what is put in", "about": "These values are gathered from the members' own records, and the series may have further members that aren't given here. A pair of members is compared in the methods that have both. The methods disagree on it if two put it in opposite orders, each by more than any stated margin, and it's otherwise too close to tell if one is within that margin. Signs are counted likewise. A percentage is null where the mean size is within the margin. Agreement between methods doesn't show that they're right.", "quantities": [{"quantity": "the neutral defect's formation energy, with every element from its own phase, in eV", "methods_and_checks": ["Plane-wave DFT, of single defects or pairs in free-standing monolayers, in cells of 72 to 252 sites at Γ, with no spin–orbit coupling. Each charge's lowest shape and spin was searched for, and charged cells are corrected to a lone defect. HSE06, r²SCAN+rVV10 and rev-vdW-DF2 are relaxed on their own lattices. The screened hybrid, whose exact exchange follows the sheet's screening, is a single point on HSE06's structure. X_Y is X on a site of Y, v a vacancy, ad an adatom and i an interstitial. The levels missed their lab check, by about 15% of the gap against 12 that were measured on substrates, and ordered those no better than chance. HSE06's type of doping was right in 24 of 26 cases. No formation energy was checked against a measurement."], "members": [{"member": "v_Ga–v_S", "HSE06": 4.95, "r²SCAN+rVV10": 4.98, "rev-vdW-DF2": 4.45}, {"member": "Al_Ga–v_S", "HSE06": 2.72, "r²SCAN+rVV10": 2.71, "rev-vdW-DF2": 2.27}, {"member": "Si_Ga–v_S", "HSE06": 4.24, "r²SCAN+rVV10": 4.17, "rev-vdW-DF2": 3.68}, {"member": "Zn_Ga–v_S", "HSE06": 3.45, "r²SCAN+rVV10": 3.53, "rev-vdW-DF2": 3.08}, {"member": "Ge_Ga–v_S", "HSE06": 4.15, "r²SCAN+rVV10": 4.1, "rev-vdW-DF2": 3.54}, {"member": "In_Ga–v_S", "HSE06": 2.99, "r²SCAN+rVV10": 2.9, "rev-vdW-DF2": 2.64}, {"member": "Sn_Ga–v_S", "HSE06": 3.66, "r²SCAN+rVV10": 3.55, "rev-vdW-DF2": 3.17}, {"member": "Sb_Ga–v_S", "HSE06": 3.82, "r²SCAN+rVV10": 3.81, "rev-vdW-DF2": 3.44}], "agreement": {"margin": 0.1, "all methods": {"on_each_member's_sign": {"agree": 8, "disagree": 0}, "on_each_pair's_order": {"agree": 25, "disagree": 0, "too_close_to_tell": 3}}, "r²SCAN+rVV10 against HSE06": {"on_each_member's_sign": {"agree": 8, "disagree": 0}, "on_each_pair's_order": {"agree": 26, "disagree": 0, "too_close_to_tell": 2}, "mean_difference": -0.0288, "mean_absolute_difference_as_percent_of_the_mean_size": 1.5, "mean_absolute_difference_in_changes_between_members_as_percent_of_their_mean_size": 8.9}, "rev-vdW-DF2 against HSE06": {"on_each_member's_sign": {"agree": 8, "disagree": 0}, "on_each_pair's_order": {"agree": 25, "disagree": 0, "too_close_to_tell": 3}, "mean_difference": -0.464, "mean_absolute_difference_as_percent_of_the_mean_size": 12.4, "mean_absolute_difference_in_changes_between_members_as_percent_of_their_mean_size": 13.1}}}, {"quantity": "the (+1/0) level, in eV above the middle of each method's own gap", "methods_and_checks": ["Plane-wave DFT, of single defects or pairs in free-standing monolayers, in cells of 72 to 252 sites at Γ, with no spin–orbit coupling. Each charge's lowest shape and spin was searched for, and charged cells are corrected to a lone defect. HSE06, r²SCAN+rVV10 and rev-vdW-DF2 are relaxed on their own lattices. The screened hybrid, whose exact exchange follows the sheet's screening, is a single point on HSE06's structure. X_Y is X on a site of Y, v a vacancy, ad an adatom and i an interstitial. The levels missed their lab check, by about 15% of the gap against 12 that were measured on substrates, and ordered those no better than chance. HSE06's type of doping was right in 24 of 26 cases. No formation energy was checked against a measurement."], "members": [{"member": "v_Ga–v_S", "note": "HSE06's gap is 3.24 eV.", "HSE06": -0.39, "screened hybrid": -0.47, "r²SCAN+rVV10": -0.63, "rev-vdW-DF2": -0.56}, {"member": "Al_Ga–v_S", "note": "HSE06's gap is 3.24 eV.", "HSE06": -1.18, "screened hybrid": -1.17, "r²SCAN+rVV10": -1.31, "rev-vdW-DF2": -1.21}, {"member": "Si_Ga–v_S", "note": "HSE06's gap is 3.24 eV.", "HSE06": -0.18, "screened hybrid": -0.25, "r²SCAN+rVV10": -0.33, "rev-vdW-DF2": -0.28}, {"member": "Zn_Ga–v_S", "note": "HSE06's gap is 3.24 eV.", "HSE06": -0.61, "screened hybrid": -0.68, "r²SCAN+rVV10": -0.85, "rev-vdW-DF2": -0.75}, {"member": "Ge_Ga–v_S", "note": "HSE06's gap is 3.24 eV.", "HSE06": -0.18, "screened hybrid": -0.25, "r²SCAN+rVV10": -0.34, "rev-vdW-DF2": -0.31}, {"member": "In_Ga–v_S", "note": "HSE06's gap is 3.24 eV.", "HSE06": -1.23, "screened hybrid": -1.25, "r²SCAN+rVV10": -1.34, "rev-vdW-DF2": -1.23}, {"member": "Sn_Ga–v_S", "note": "HSE06's gap is 3.24 eV.", "HSE06": -0.29, "screened hybrid": -0.37, "r²SCAN+rVV10": -0.44, "rev-vdW-DF2": -0.33}, {"member": "Sb_Ga–v_S", "note": "HSE06's gap is 3.24 eV.", "HSE06": -0.89, "screened hybrid": -0.91, "r²SCAN+rVV10": -0.93, "rev-vdW-DF2": -0.87}], "agreement": {"margin": 0.1, "all methods": {"on_each_member's_sign": {"agree": 8, "disagree": 0}, "on_each_pair's_order": {"agree": 22, "disagree": 0, "too_close_to_tell": 6}}, "screened hybrid against HSE06": {"on_each_member's_sign": {"agree": 8, "disagree": 0}, "on_each_pair's_order": {"agree": 25, "disagree": 0, "too_close_to_tell": 3}, "mean_difference": -0.05, "mean_absolute_difference_as_percent_of_the_mean_size": 8.5, "mean_absolute_difference_in_changes_between_members_as_percent_of_their_mean_size": 7.5}, "r²SCAN+rVV10 against HSE06": {"on_each_member's_sign": {"agree": 8, "disagree": 0}, "on_each_pair's_order": {"agree": 23, "disagree": 0, "too_close_to_tell": 5}, "mean_difference": -0.153, "mean_absolute_difference_as_percent_of_the_mean_size": 24.6, "mean_absolute_difference_in_changes_between_members_as_percent_of_their_mean_size": 14.9}, "rev-vdW-DF2 against HSE06": {"on_each_member's_sign": {"agree": 8, "disagree": 0}, "on_each_pair's_order": {"agree": 23, "disagree": 0, "too_close_to_tell": 5}, "mean_difference": -0.0738, "mean_absolute_difference_as_percent_of_the_mean_size": 12.7, "mean_absolute_difference_in_changes_between_members_as_percent_of_their_mean_size": 16.6}}}, {"quantity": "the (0/-1) level, in eV above the middle of each method's own gap", "methods_and_checks": ["Plane-wave DFT, of single defects or pairs in free-standing monolayers, in cells of 72 to 252 sites at Γ, with no spin–orbit coupling. Each charge's lowest shape and spin was searched for, and charged cells are corrected to a lone defect. HSE06, r²SCAN+rVV10 and rev-vdW-DF2 are relaxed on their own lattices. The screened hybrid, whose exact exchange follows the sheet's screening, is a single point on HSE06's structure. X_Y is X on a site of Y, v a vacancy, ad an adatom and i an interstitial. The levels missed their lab check, by about 15% of the gap against 12 that were measured on substrates, and ordered those no better than chance. HSE06's type of doping was right in 24 of 26 cases. No formation energy was checked against a measurement."], "members": [{"member": "v_Ga–v_S", "note": "HSE06's gap is 3.24 eV.", "HSE06": -0.11, "screened hybrid": -0.09, "r²SCAN+rVV10": -0.21, "rev-vdW-DF2": -0.2}, {"member": "Al_Ga–v_S", "note": "HSE06's gap is 3.24 eV.", "HSE06": 0.95, "screened hybrid": 0.89, "r²SCAN+rVV10": 0.83, "rev-vdW-DF2": 0.84}, {"member": "Si_Ga–v_S", "note": "HSE06's gap is 3.24 eV.", "HSE06": 0.4, "screened hybrid": 0.39, "r²SCAN+rVV10": 0.35, "rev-vdW-DF2": 0.41}, {"member": "Zn_Ga–v_S", "note": "HSE06's gap is 3.24 eV.", "HSE06": -0.13, "screened hybrid": -0.12, "r²SCAN+rVV10": -0.24, "rev-vdW-DF2": -0.19}, {"member": "Ge_Ga–v_S", "note": "HSE06's gap is 3.24 eV.", "HSE06": 0.34, "screened hybrid": 0.31, "r²SCAN+rVV10": 0.29, "rev-vdW-DF2": 0.39}, {"member": "In_Ga–v_S", "note": "HSE06's gap is 3.24 eV.", "HSE06": 0.94, "screened hybrid": 0.87, "r²SCAN+rVV10": 0.83, "rev-vdW-DF2": 0.84}, {"member": "Sn_Ga–v_S", "note": "HSE06's gap is 3.24 eV.", "HSE06": 0.49, "screened hybrid": 0.48, "r²SCAN+rVV10": 0.45, "rev-vdW-DF2": 0.42}, {"member": "Sb_Ga–v_S", "note": "HSE06's gap is 3.24 eV.", "HSE06": 0.4, "screened hybrid": 0.3, "r²SCAN+rVV10": 0.31, "rev-vdW-DF2": 0.36}], "agreement": {"margin": 0.1, "all methods": {"on_each_member's_sign": {"agree": 7, "disagree": 0, "too_close_to_tell": 1}, "on_each_pair's_order": {"agree": 20, "disagree": 0, "too_close_to_tell": 8}}, "screened hybrid against HSE06": {"on_each_member's_sign": {"agree": 7, "disagree": 0, "too_close_to_tell": 1}, "on_each_pair's_order": {"agree": 21, "disagree": 0, "too_close_to_tell": 7}, "mean_difference": -0.0312, "mean_absolute_difference_as_percent_of_the_mean_size": 8.2, "mean_absolute_difference_in_changes_between_members_as_percent_of_their_mean_size": 10.6}, "r²SCAN+rVV10 against HSE06": {"on_each_member's_sign": {"agree": 8, "disagree": 0}, "on_each_pair's_order": {"agree": 21, "disagree": 0, "too_close_to_tell": 7}, "mean_difference": -0.0838, "mean_absolute_difference_as_percent_of_the_mean_size": 17.8, "mean_absolute_difference_in_changes_between_members_as_percent_of_their_mean_size": 7.9}, "rev-vdW-DF2 against HSE06": {"on_each_member's_sign": {"agree": 8, "disagree": 0}, "on_each_pair's_order": {"agree": 20, "disagree": 0, "too_close_to_tell": 8}, "mean_difference": -0.0513, "mean_absolute_difference_as_percent_of_the_mean_size": 14.1, "mean_absolute_difference_in_changes_between_members_as_percent_of_their_mean_size": 13.8}}}]}